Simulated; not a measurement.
{"formula": "Ac3Ni2MnO9", "space_group": "P-3m1", "property": "relaxed structure and formation energy", "method": {"name": "r²SCAN+U (U = 2.4 eV on Ni and 1.7 eV on Mn)", "program": "dft", "known_error": "On oxides and halides with a U in our tests, it missed measured formation enthalpies by 0.03 eV per atom and volumes by 1% on average."}, "notes": ["A learned potential took the relaxation's first steps, and DFT finished it. No distortion of lower symmetry was looked for, except any that an order of spins or orbitals brings, so the crystal may be unstable against one.", "The values with spin–orbit coupling rest on a further run, with no atom moved and the spins started along c. All the others leave it out.", "The hull is built from a list of measured and predicted phases of these elements, in the same method. Most of those were relaxed by a learned potential and then loosely by DFT, which in a few left the potential's cell as it was.", "The energies of the metals with a U, and of O₂, F₂ and Cl₂, each have a shift that is fitted to measured formation enthalpies.", "The states at the Fermi level are averaged over about 0.1 eV.", "A label such as Ac1 counts that element's sites, in the structure's order.", "The formation energy is relative to Ni's fitted energy, Mn's fitted energy, fcc Ac and O₂'s fitted energy.", "Our list of phases has no other structure of this formula, so none was compared.", "Actinium has no stable isotope, so this crystal is radioactive.", "r²SCAN+U can choose the wrong magnetic order, or give one to a crystal that really has none."], "caution": "Some of these results are doubtful; see the notes after them.", "values": {"formation_energy_eV_per_atom": -2.714, "energy_above_hull_meV_per_atom": 9, "band_gap_eV": 0.0, "states_at_fermi_level_per_eV_per_atom": 0.07, "unenhanced_sommerfeld_coefficient_mJ_per_K2_per_mol_of_atoms": 0.16, "density_g_per_cm3": 9.16, "volume_Å3_per_atom": 12.06, "magnetic_order": "ferromagnetic", "kind_of_order_is_decided_in_this_method": true, "net_moment_μB_per_formula_unit": 6.0, "formation_energy_with_spin_orbit_eV_per_atom": -2.709, "band_gap_with_spin_orbit_eV": 0.0, "states_at_fermi_level_with_spin_orbit_per_eV_per_atom": 0.07, "dimensions_of_bonding": 3, "is_polar": false, "nearest_neighbours_Å": {"Mn–O": 1.91, "Ni–O": 1.97, "Ac–O": 2.74}, "neighbours": {"Ni": "6 O (3 at 1.97 and 3 at 2.00 Å) [NiO₆ octahedron]", "Mn": "6 O at 1.91 Å [MnO₆ octahedron]", "Ac1": "12 O (6 at 2.77 and 6 at 2.78 Å) [AcO₁₂ cuboctahedron]", "Ac2": "12 O (3 at 2.74, 6 at 2.77 and 3 at 2.80 Å) [AcO₁₂ cuboctahedron]", "O1": "2 Ni at 1.97 Å (180° apart) and 4 Ac (2 at 2.74 and 2 at 2.77 Å)", "O2": "1 Mn at 1.91 Å, 1 Ni at 2.00 Å (Mn–O–Ni 180°) and 4 Ac (2 at 2.77, 1 at 2.78 and 1 at 2.80 Å)"}, "shortest_distances_of_other_pairs_Å": {"Ni–Ac": 3.37, "Mn–Ac": 3.4, "Ac–Ac": 3.9, "Ni–Mn": 3.91, "Ni–Ni": 3.93}, "lowest_mixture_of_other_formulas": [{"formula": "Ac2NiMnO6", "space_group": "C2/m", "share_of_atoms": 0.667, "formation_energy_eV_per_atom": -2.844, "structure_is_by_analogy": true}, {"formula": "AcNiO3", "space_group": "Pm-3m", "share_of_atoms": 0.333, "formation_energy_eV_per_atom": -2.481, "structure_is_from": "the Materials Project"}], "energy_above_that_mixture_meV_per_atom": 9}, "structure": {"cell": {"a": 5.541, "c": 6.801}, "sites": [["Ni", "2d", "1/3", "2/3", 0.3316], ["Mn", "1a", 0, 0, 0], ["Ac", "1b", 0, 0, 0.5], ["Ac", "2d", "1/3", "2/3", 0.8274], ["O", "3f", 0.5, 0, 0.5], ["O", "6i", 0.1625, 0.8375, 0.1619]], "relaxed_in": "r²SCAN+U (U = 2.4 eV on Ni and 1.7 eV on Mn)", "before_relaxation": {"source": "a calculated one from the Alexandria database", "space_group": "P-3m1", "cell": {"a": 5.581, "c": 6.858}, "sites": [["Ni", "2d", "1/3", "2/3", 0.3316], ["Mn", "1a", 0, 0, 0], ["Ac", "1b", 0, 0, 0.5], ["Ac", "2d", "1/3", "2/3", 0.8272], ["O", "3f", 0.5, 0, 0.5], ["O", "6i", 0.163, 0.837, 0.1627]]}}, "notes_on_the_results": {"notes": ["Through its 6 O, Ni shares faces with 8 Ac, and corners with 3 Ni (Ni–O–Ni 180°) and 3 Mn. Through its 6 O, Mn shares faces with 8 Ac, and corners with 6 Ni. Through its 12 O, Ac1 shares faces with 6 Ni, 2 Mn and 6 Ac, and corners with 12 Ac. Through its 12 O, Ac2 shares faces with 5 Ni, 3 Mn and 6 Ac, and corners with 12 Ac.", "Occupations of the d shells' natural orbitals, out of 1 for each spin, with U = 1.7 eV on Mn and 2.4 eV on Ni: Ni, majority 1.00 × 3, 0.92 × 2 and minority 0.99 × 3, 0.19 × 2; Mn, majority 0.99 × 3, 0.55 × 2 and minority 0.27 × 2, 0.13 × 3.", "The electrons with a U may settle in several states, and this is the lowest that a search found in this cell.", "Its electrons could fill whole bands, but these overlap the next by at least 0.73 eV.", "The crystal comes out as a metal with its U, which suits insulators: a U favours moments, and an order of charges or orbitals that would open a gap can be missed."]}, "run_times": {"relaxation_and_ground_state": ["The learned potential PET-OMat, first guess at the structure, which DFT may not use (15 atoms): 9 s on 4 vCPUs (AMD EPYC).", "r²SCAN+U single point, 16 runs (15 atoms): from 24 s (36 k-points, spin-polarised, light settings) to 83 s (4×4×4 k-mesh, spin-polarised) on 4 vCPUs (Intel Xeon), summing to 14 min.", "r²SCAN+U single point, 10 runs (spin-polarised): from 16 s (30 atoms, 72 k-points, light settings) to 7.3 min (30 atoms, 270 k-points) on 16 vCPUs, summing to 18 min.", "r²SCAN+U single point (60 atoms, 135 k-points, spin-polarised): 9.0 min on 32 vCPUs (Intel Xeon).", "r²SCAN+U search for the lowest filling of the orbitals, 2 runs (15 atoms, 18 k-points, spin-polarised, light settings): 23 to 47 s each on 4 vCPUs (Intel Xeon).", "r²SCAN+U relaxation, 3 runs (spin-polarised): from 1.9 min (15 atoms, 288 k-points, 6 steps) to 58 min (60 atoms, 80 k-points, 7 steps) on 16 vCPUs, summing to 67 min.", "r²SCAN+U single point with band energies, 2 runs (15 atoms, 486 k-points, spin-polarised): 49 s (bands at 131 k-points) and 74 s (bands at 36 k-points) on 16 vCPUs (Intel Xeon).", "r²SCAN+U single point with density of states (15 atoms, 135 k-points, 1,080-point k-mesh for the density of states, spin-polarised): 35 s on 16 vCPUs (Intel Xeon).", "r²SCAN+U+SOC single point with density of states (15 atoms, 135 k-points, 1,080-point k-mesh for the density of states): 4.5 min on 16 vCPUs (Intel Xeon).", "Together these used 30 vCPU-hours."]}}